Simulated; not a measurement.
{"formula": "NbPS", "space_group": "Immm", "property": "orbital make-up of the electronic states", "method": {"name": "r²SCAN, with Löwdin's projections of the states", "program": "our DFT code", "known_error": "In our tests on 61 crystals, our DFT code and VASP agreed within 0.05 eV on a centre and 1 point on a share nine times in ten, but another choice of orbitals often changes a share by 10 to 60% of itself, and typically moves a centre by 0.1 eV, or by 0.3 for an early metal's d and 0.7 for a metal's p."}, "notes": ["Our DFT code projects the states on free atoms' orbitals, made orthogonal by Löwdin's method, and our own script averages over energy, so counts and shares are approximate.", "A shell's centre is the mean energy of the middle 80% of its filled states, over all its element's atoms, and its marks are the means around their 10% and 90% points. Its count includes its share of the bonds, so a formally empty shell has one too.", "Energies are from the Fermi level, and states are counted down to −17 eV. A shell may have gaps between its marks, so its centre is a mean and needn't be a level. Weight in a distant band can pull a mark far out, and the centre too.", "Densities of states are of both spins, and are converged to about 5%, except beside narrow peaks and in dips. Those at the Fermi level are averaged over about 0.1 eV, so beside a steep edge they take in its tail.", "The rest of the states lies in shells that aren't named, such as most elements' outer s, or in no orbital, as between the atoms. Most metals' empty p shells aren't projected on, so their neighbours' counts and shares take in part of that weight."], "values": {"filled_shells": {"Nb 4d": {"electrons_per_atom": 4.1, "centre_eV": null, "lower_mark_eV": null, "upper_mark_eV": -1.2}, "P 3p": {"electrons_per_atom": 3.5, "centre_eV": -4.74, "lower_mark_eV": null, "upper_mark_eV": -2.2}, "S 3p": {"electrons_per_atom": 4.5, "centre_eV": -4.36, "lower_mark_eV": -6.7, "upper_mark_eV": -2.1}}, "states_at_the_fermi_level_per_eV_per_atom": 0.46, "mean_states_per_eV_per_atom_in_ranges_from_the_fermi_level": {"−1.5 to 0 eV": 0.2, "−0.3 to 0 eV": 0.32, "0 to 0.3 eV": 0.71, "0 to 1.5 eV": 0.57}, "shares_at_the_fermi_level_percent": {"Nb 4d": 72, "S 3p": 11, "P 3p": 8, "the rest": 10}, "states_at_the_fermi_level_per_eV_per_atom_of_its_element": {"Nb 4d": 1.0, "P 3p": 0.11, "S 3p": 0.15}}, "structure": {"cell": {"a": 3.494, "b": 4.716, "c": 11.91}, "sites": [["Nb", "4i", 0, 0, 0.3774], ["P", "4g", 0, 0.2377, 0], ["S", "4j", 0.5, 0, 0.2136]], "relaxed_in": "r²SCAN", "starting_structure": "a measured one from the Crystallography Open Database"}, "ground_state": {"method": "r²SCAN", "program": "our DFT code", "energy_above_hull_meV_per_atom": 42, "magnetic_order": "none"}, "notes_on_the_results": {"notes": ["Part of Nb 4d lies far down, among the s bands, which pull its lower mark down to −9.7 eV, and can pull its centre too, which comes out at −4.04 eV, so neither is given as a value.", "Part of P 3p lies far down, among the s bands, which pull its lower mark down to −9.4 eV, so that isn't given as a value.", "Within 1.5 eV of the Fermi level the density of states, per eV and atom and averaged over about 0.1 eV, is highest (0.77) at +0.15 eV. It stays above half of that from −0.08 to +0.88 eV. Within 1.5 eV of the Fermi level it is lowest (0.11) at −1.35 eV."]}, "run_times": {"this_property": ["Our DFT code, r²SCAN single point with density of states (6 atoms, 11×11×11 k-mesh, 20×20×20 k-mesh for the density of states): 19 s on 16 vCPUs (AMD EPYC)."]}}